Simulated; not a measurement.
{"series": "A free film of monoclinic (P2₁/c) ZrO2 with (111) faces, 5 layers of cations thick, at its crystal's own lattice, bare", "what_changes": "the cell, in which a larger one allows more reconstructions", "about": "These values are gathered from the members' own records, and the series may have further members that aren't given here. A pair of members is compared in the methods that have both. The methods disagree on it if two put it in opposite orders, each by more than any stated margin, and it's otherwise too close to tell if one is within that margin. Signs are counted likewise. A percentage is null where the mean size is within the margin. Agreement between methods doesn't show that they're right.", "quantities": [{"quantity": "the mean surface energy of its two faces, in J/m²", "methods_and_checks": ["Single points, in VASP unless another code is named, on r²SCAN+rVV10 structures that the learned potential PET-MAD searched, at 0 K with static nuclei. One-shot HSE06 is HSE06's energy and levels on r²SCAN+rVV10's orbitals, without self-consistency. r²SCAN+rVV10's bare surface energies, as means over Wulff shapes, against 17 measured on oxides, nearly all by calorimetry on powders: 28% off on average (our mark is 25%), and 7 are too large in size; the changes between them are 79% off (mark 50%), and 37 of 49 go the right way. This missed our marks. The measurements disagree too: monoclinic ZrO2 has 3.45 J/m² by its heat of solution (Radha et al., 2009), and 1.93 by that of adsorbing water (Drazin and Castro, 2015). r²SCAN+rVV10's shifts of the outer atoms, against 18 from diffraction on TiO2, Al2O3, MgO and ZnO: 64% off on average (our mark is 40%), and 12 are too large in size; 16 of 18 have the right sign. This missed our marks. A search with twice the effort, from another seed, found a lower form, by over 0.02 J/m², in 0 of 40 bare films that keep their phase. The largest gain was 0.00 J/m², or 0% of their mean surface energy. The records give the forms so found, but a film with no such start may have missed as much."], "members": [{"member": "1×1", "r²SCAN+rVV10": 1.564, "r²SCAN": 1.34, "PBEsol": 1.283, "LDA": 1.519, "one-shot HSE06": 1.242}, {"member": "1×2", "r²SCAN+rVV10": 1.564, "r²SCAN": 1.34, "PBEsol": 1.282, "LDA": 1.518, "one-shot HSE06": 1.242}, {"member": "2×1", "r²SCAN+rVV10": 1.563, "r²SCAN": 1.34, "PBEsol": 1.282, "LDA": 1.518, "one-shot HSE06": 1.241}], "agreement": {"margin": 0.02, "all methods": {"on_each_member's_sign": {"agree": 3, "disagree": 0}, "on_each_pair's_order": {"agree": 0, "disagree": 0, "too_close_to_tell": 3}}, "r²SCAN against r²SCAN+rVV10": {"on_each_member's_sign": {"agree": 3, "disagree": 0}, "on_each_pair's_order": {"agree": 0, "disagree": 0, "too_close_to_tell": 3}, "mean_difference": -0.224, "mean_absolute_difference_as_percent_of_the_mean_size": 14.3, "mean_absolute_difference_in_changes_between_members_as_percent_of_their_mean_size": null}, "PBEsol against r²SCAN+rVV10": {"on_each_member's_sign": {"agree": 3, "disagree": 0}, "on_each_pair's_order": {"agree": 0, "disagree": 0, "too_close_to_tell": 3}, "mean_difference": -0.281, "mean_absolute_difference_as_percent_of_the_mean_size": 18.0, "mean_absolute_difference_in_changes_between_members_as_percent_of_their_mean_size": null}, "LDA against r²SCAN+rVV10": {"on_each_member's_sign": {"agree": 3, "disagree": 0}, "on_each_pair's_order": {"agree": 0, "disagree": 0, "too_close_to_tell": 3}, "mean_difference": -0.0453, "mean_absolute_difference_as_percent_of_the_mean_size": 2.9, "mean_absolute_difference_in_changes_between_members_as_percent_of_their_mean_size": null}, "one-shot HSE06 against r²SCAN+rVV10": {"on_each_member's_sign": {"agree": 3, "disagree": 0}, "on_each_pair's_order": {"agree": 0, "disagree": 0, "too_close_to_tell": 3}, "mean_difference": -0.322, "mean_absolute_difference_as_percent_of_the_mean_size": 20.6, "mean_absolute_difference_in_changes_between_members_as_percent_of_their_mean_size": null}}}, {"quantity": "the film's energy over the compound's usual crystal, in meV per cation", "methods_and_checks": ["Single points, in VASP unless another code is named, on r²SCAN+rVV10 structures that the learned potential PET-MAD searched, at 0 K with static nuclei. One-shot HSE06 is HSE06's energy and levels on r²SCAN+rVV10's orbitals, without self-consistency. r²SCAN+rVV10's bare surface energies, as means over Wulff shapes, against 17 measured on oxides, nearly all by calorimetry on powders: 28% off on average (our mark is 25%), and 7 are too large in size; the changes between them are 79% off (mark 50%), and 37 of 49 go the right way. This missed our marks. The measurements disagree too: monoclinic ZrO2 has 3.45 J/m² by its heat of solution (Radha et al., 2009), and 1.93 by that of adsorbing water (Drazin and Castro, 2015). r²SCAN+rVV10's shifts of the outer atoms, against 18 from diffraction on TiO2, Al2O3, MgO and ZnO: 64% off on average (our mark is 40%), and 12 are too large in size; 16 of 18 have the right sign. This missed our marks. A search with twice the effort, from another seed, found a lower form, by over 0.02 J/m², in 0 of 40 bare films that keep their phase. The largest gain was 0.00 J/m², or 0% of their mean surface energy. The records give the forms so found, but a film with no such start may have missed as much."], "members": [{"member": "1×1", "r²SCAN+rVV10": 482.4, "r²SCAN": 413.4, "PBEsol": 395.6, "LDA": 468.5, "one-shot HSE06": 383.1}, {"member": "1×2", "r²SCAN+rVV10": 482.2, "r²SCAN": 413.3, "PBEsol": 395.5, "LDA": 468.3, "one-shot HSE06": 383.0}, {"member": "2×1", "r²SCAN+rVV10": 482.1, "r²SCAN": 413.2, "PBEsol": 395.4, "LDA": 468.2, "one-shot HSE06": 382.9}], "agreement": {"margin": 3.0, "all methods": {"on_each_member's_sign": {"agree": 3, "disagree": 0}, "on_each_pair's_order": {"agree": 0, "disagree": 0, "too_close_to_tell": 3}}, "r²SCAN against r²SCAN+rVV10": {"on_each_member's_sign": {"agree": 3, "disagree": 0}, "on_each_pair's_order": {"agree": 0, "disagree": 0, "too_close_to_tell": 3}, "mean_difference": -68.9, "mean_absolute_difference_as_percent_of_the_mean_size": 14.3, "mean_absolute_difference_in_changes_between_members_as_percent_of_their_mean_size": null}, "PBEsol against r²SCAN+rVV10": {"on_each_member's_sign": {"agree": 3, "disagree": 0}, "on_each_pair's_order": {"agree": 0, "disagree": 0, "too_close_to_tell": 3}, "mean_difference": -86.7, "mean_absolute_difference_as_percent_of_the_mean_size": 18.0, "mean_absolute_difference_in_changes_between_members_as_percent_of_their_mean_size": null}, "LDA against r²SCAN+rVV10": {"on_each_member's_sign": {"agree": 3, "disagree": 0}, "on_each_pair's_order": {"agree": 0, "disagree": 0, "too_close_to_tell": 3}, "mean_difference": -13.9, "mean_absolute_difference_as_percent_of_the_mean_size": 2.9, "mean_absolute_difference_in_changes_between_members_as_percent_of_their_mean_size": null}, "one-shot HSE06 against r²SCAN+rVV10": {"on_each_member's_sign": {"agree": 3, "disagree": 0}, "on_each_pair's_order": {"agree": 0, "disagree": 0, "too_close_to_tell": 3}, "mean_difference": -99.2, "mean_absolute_difference_as_percent_of_the_mean_size": 20.6, "mean_absolute_difference_in_changes_between_members_as_percent_of_their_mean_size": null}}}, {"quantity": "the film's gap, in eV", "methods_and_checks": ["Single points, in VASP unless another code is named, on r²SCAN+rVV10 structures that the learned potential PET-MAD searched, at 0 K with static nuclei. One-shot HSE06 is HSE06's energy and levels on r²SCAN+rVV10's orbitals, without self-consistency. The crystals' ionisation energies in HSE06, one-shot or self-consistent, against 9 from photoemission on oxides and GaN: 7% off on average (our mark is 10%), and 3 are too large in size; the changes between them are 71% off (mark 50%), and 24 of 27 go the right way. This missed our marks. A search with twice the effort, from another seed, found a lower form, by over 0.02 J/m², in 0 of 40 bare films that keep their phase. The largest gain was 0.00 J/m², or 0% of their mean surface energy. The records give the forms so found, but a film with no such start may have missed as much. One-shot gaps are wider than self-consistent ones by 10% in TiO2, 32% in CeO2, and within 5% of them in our other compounds that had both."], "members": [{"member": "1×1", "r²SCAN+rVV10": 4.23, "one-shot HSE06": 5.42}, {"member": "1×2", "r²SCAN+rVV10": 4.23, "one-shot HSE06": 5.42}, {"member": "2×1", "r²SCAN+rVV10": 4.23, "one-shot HSE06": 5.42}], "agreement": {"margin": 0.05, "one-shot HSE06 against r²SCAN+rVV10": {"on_each_member's_sign": {"agree": 3, "disagree": 0}, "on_each_pair's_order": {"agree": 0, "disagree": 0, "too_close_to_tell": 3}, "mean_difference": 1.19, "mean_absolute_difference_as_percent_of_the_mean_size": 28.1, "mean_absolute_difference_in_changes_between_members_as_percent_of_their_mean_size": null}}}, {"quantity": "the crystal's ionisation energy through the film's faces, as their mean, in eV", "methods_and_checks": ["Single points, in VASP unless another code is named, on r²SCAN+rVV10 structures that the learned potential PET-MAD searched, at 0 K with static nuclei. One-shot HSE06 is HSE06's energy and levels on r²SCAN+rVV10's orbitals, without self-consistency. The crystals' ionisation energies in HSE06, one-shot or self-consistent, against 9 from photoemission on oxides and GaN: 7% off on average (our mark is 10%), and 3 are too large in size; the changes between them are 71% off (mark 50%), and 24 of 27 go the right way. This missed our marks. A search with twice the effort, from another seed, found a lower form, by over 0.02 J/m², in 0 of 40 bare films that keep their phase. The largest gain was 0.00 J/m², or 0% of their mean surface energy. The records give the forms so found, but a film with no such start may have missed as much. One-shot gaps are wider than self-consistent ones by 10% in TiO2, 32% in CeO2, and within 5% of them in our other compounds that had both."], "members": [{"member": "1×1", "r²SCAN+rVV10": 7.2, "one-shot HSE06": 7.93}, {"member": "1×2", "r²SCAN+rVV10": 7.2, "one-shot HSE06": 7.93}, {"member": "2×1", "r²SCAN+rVV10": 7.21, "one-shot HSE06": 7.93}], "agreement": {"margin": 0.05, "one-shot HSE06 against r²SCAN+rVV10": {"on_each_member's_sign": {"agree": 3, "disagree": 0}, "on_each_pair's_order": {"agree": 0, "disagree": 0, "too_close_to_tell": 3}, "mean_difference": 0.727, "mean_absolute_difference_as_percent_of_the_mean_size": 10.1, "mean_absolute_difference_in_changes_between_members_as_percent_of_their_mean_size": null}}}, {"quantity": "the mean surface stress, in N/m", "methods_and_checks": ["Single points, in VASP unless another code is named, on r²SCAN+rVV10 structures that the learned potential PET-MAD searched, at 0 K with static nuclei. One-shot HSE06 is HSE06's energy and levels on r²SCAN+rVV10's orbitals, without self-consistency. It hasn't been checked against measurements. A search with twice the effort, from another seed, found a lower form, by over 0.02 J/m², in 0 of 40 bare films that keep their phase. The largest gain was 0.00 J/m², or 0% of their mean surface energy. The records give the forms so found, but a film with no such start may have missed as much."], "members": [{"member": "1×1", "r²SCAN+rVV10": 3.11}, {"member": "1×2", "r²SCAN+rVV10": 3.1}, {"member": "2×1", "r²SCAN+rVV10": 3.1}]}]}